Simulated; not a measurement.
{"formula": "GdInO3", "space_group": "P6_3cm", "property": "relaxed structure and formation energy", "method": {"name": "r²SCAN", "program": "dft", "known_error": "On oxides and halides in our tests, it missed measured formation enthalpies by 0.07 eV per atom and volumes by 1% on average. Its competing phases and elements may have used one too. Put on one zero, their energies agreed within 0.13 meV per atom in nine of ten, but about one magnetic run in fifty ended in another state."}, "notes": ["A learned potential took the relaxation's first steps, and DFT finished it. No distortion of lower symmetry was looked for, except any that an order of spins or orbitals brings, so the crystal may be unstable against one.", "The hull is built from a list of measured and predicted phases of these elements, in the same method. Most of those were relaxed by a learned potential and then loosely by DFT, which in a few left the potential's cell as it was.", "A label such as Gd1 counts that element's sites, in the structure's order.", "The gap of an oxide of Zn, Cd, In or tetravalent Sn in r²SCAN is often half the real one.", "r²SCAN can choose the wrong magnetic order, or give one to a crystal that really has none."], "caution": "Some of these results are doubtful; see the notes after them.", "values": {"formation_energy_eV_per_atom": -2.791, "energy_above_hull_meV_per_atom": 0, "cohesive_energy_eV_per_atom": 5.78, "band_gap_eV": 2.41, "gap_is_direct": false, "least_direct_gap_eV": 2.55, "density_g_per_cm3": 7.38, "volume_Å3_per_atom": 14.4, "magnetic_order": "ferrimagnetic", "kind_of_order_is_decided_in_this_method": false, "net_moment_μB_per_formula_unit": 2.33, "dimensions_of_bonding": 3, "is_polar": true, "nearest_neighbours_Å": {"In–O": 2.09, "Gd–O": 2.31}, "neighbours": {"Gd1 and Gd2": "7 O at 2.31 to 2.58 Å", "In": "5 O at 2.09 to 2.15 Å [InO₅ trigonal bipyramid]", "O1 and O2": "3 In at 2.14 to 2.15 Å and 1 Gd at 2.47 to 2.58 Å", "O3 and O4": "1 In at 2.09 to 2.10 Å and 3 Gd at 2.31 to 2.42 Å"}, "shortest_distances_of_other_pairs_Å": {"Gd–In": 3.54, "In–In": 3.67, "Gd–Gd": 3.67}, "lowest_mixture_of_other_formulas": [{"formula": "Gd2O3", "space_group": "Ia-3", "share_of_atoms": 0.5, "formation_energy_eV_per_atom": -3.722, "structure_is_from": "the Materials Project"}, {"formula": "In2O3", "space_group": "Ia-3", "share_of_atoms": 0.5, "formation_energy_eV_per_atom": -1.851, "structure_is_from": "the Materials Project"}], "energy_above_that_mixture_meV_per_atom": -5}, "measured": ["Measured at an unlisted temperature: a = 6.330 Å and c = 12.334 Å (Li et al., Journal of Materials Chemistry C, 2018; COD 7237332). The relaxed volume is 1.0% larger. In the measured cell, the relaxed fractional coordinates put every atom within 0.08 Å of its measured place.", "The measured magnetic order is antiferromagnetic, down to 1.8 K, from the magnetisation (Wu et al., arXiv:2108.02675, 2021).", "The measured Néel temperature is about 2.1 K, from the magnetisation (Wu et al., arXiv:2108.02675, 2021).", "The measured Weiss temperature is −7.41 K, from a Curie–Weiss fit, on a powder (Wu et al., arXiv:2108.02675, 2021).", "The measured effective moment of the f ion is 7.95 μB, fitted from 50 to 300 K, from a Curie–Weiss fit, on a powder (Wu et al., arXiv:2108.02675, 2021).", "A real order can be non-collinear, or repeat over a longer distance than any of the few arrangements that are calculated.", "Measured: volume 14.27 Å³/atom (273 K, diffraction)."], "structure": {"cell": {"a": 6.358, "c": 12.344}, "sites": [["Gd", "2a", 0, 0, 0], ["Gd", "4b", "1/3", "2/3", 0.0363], ["In", "6c", 0.3335, 0, 0.2708], ["O", "2a", 0, 0, 0.3], ["O", "4b", "1/3", "2/3", 0.2452], ["O", "6c", 0.3065, 0, 0.101], ["O", "6c", 0.3611, 0, 0.4392]], "relaxed_in": "r²SCAN", "before_relaxation": {"source": "a measured one from the Crystallography Open Database", "space_group": "P6_3cm", "cell": {"a": 6.33, "c": 12.334}, "sites": [["Gd", "2a", 0, 0, 0], ["Gd", "4b", "1/3", "2/3", 0.0321], ["In", "6c", 0.3331, 0, 0.2688], ["O", "2a", 0, 0, 0.3], ["O", "4b", "1/3", "2/3", 0.2497], ["O", "6c", 0.312, 0, 0.0986], ["O", "6c", 0.361, 0, 0.4351]]}}, "notes_on_the_results": {"notes": ["Through its 7 O, each Gd shares edges with 6 Gd and 3 In, and corners with 3 In. Through its 5 O, In shares edges with 3 Gd, and corners with 3 Gd and 6 In (In–O–In 117 to 118°).", "The formation energy is relative to ferromagnetic hcp Gd, tetragonal In and O₂ molecules.", "Learned potentials relaxed some other structures of this formula and put them higher, and DFT didn't calculate them, so one may still be lower. The nearest is in space group Pnma, and is estimated to lie about 30 meV per atom higher.", "The relaxed crystal is itself among the listed phases, one from the Materials Project, and the Materials Project or the COD lists a sample in its space group.", "The magnetic order is undecided, since the lowest states are too close to rank with confidence.", "The gap depends on the order: in r²SCAN and on the same k-points, another state, with opposed spins and no net moment, has a gap that is 0.12 eV wider.", "The band gap is indirect, from M to Γ. Both edges of the gap belong to the majority spin. The least direct gap within one spin lies at Γ."]}, "run_times": {"relaxation_and_ground_state": ["r²SCAN single point, 9 runs (30 atoms, 32 k-points, spin-polarised): from 28 s (light settings) to 49 s on 4 vCPUs, summing to 4.9 min.", "r²SCAN single point, 13 runs (spin-polarised): from 11 s (30 atoms, 32 k-points, light settings) to 70 s (30 atoms, 108 k-points) on 16 vCPUs, summing to 4.7 min.", "r²SCAN relaxation (30 atoms, 32 k-points, spin-polarised, 5 steps): 4.5 min on 4 vCPUs (AMD EPYC 7R43).", "r²SCAN single point with band energies (30 atoms, 108 k-points, bands at 39 k-points, spin-polarised): 5 s on one H100 GPU.", "r²SCAN single point with band energies (30 atoms, 108 k-points, bands at 18 k-points, spin-polarised): 90 s on 4 vCPUs (Intel Xeon 6975P-C).", "Together these used 2.0 vCPU-hours and 5 s of an H100."]}}